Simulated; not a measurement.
{"formula": "SrAg3In9", "space_group": "C2/m", "property": "orbital make-up of the electronic states", "method": {"name": "r²SCAN, with Löwdin's projections of the states", "program": "our DFT code", "known_error": "In our tests on 61 crystals, our DFT code and VASP agreed within 0.05 eV on a centre and 1 point on a share nine times in ten, but another choice of orbitals often changes a share by 10 to 60% of itself, and typically moves a centre by 0.1 eV, or by 0.3 for an early metal's d and 0.7 for a metal's p."}, "notes": ["Our DFT code projects the states on free atoms' orbitals, made orthogonal by Löwdin's method, and our own script averages over energy, so counts and shares are approximate.", "A shell's centre is the mean energy of the middle 80% of its filled states, over all its element's atoms, and its marks are the means around their 10% and 90% points. Its count includes its share of the bonds, so a formally empty shell has one too.", "Energies are from the Fermi level, and states are counted down to −12 eV, or −17 for In 5s and In 5p. A shell may have gaps between its marks, so its centre is a mean and needn't be a level. Weight in a distant band can pull a mark far out, and the centre too.", "Densities of states are of both spins, and are converged to about 5%, except beside narrow peaks and in dips. Those at the Fermi level are averaged over about 0.1 eV, so beside a steep edge they take in its tail.", "The rest of the states lies in shells that aren't named, such as most elements' outer s, or in no orbital, as between the atoms. Most metals' empty p shells aren't projected on, so their neighbours' counts and shares take in part of that weight.", "The empty d shell of Sr is projected on for the shares, and not for the counts.", "The d shell of Sr is wide enough to take in part of the neighbours' states, so its weight at the Fermi level can be too high.", "These states are calculated without spin–orbit coupling, which would split In 5p."], "values": {"filled_shells": {"Ag 4d": {"electrons_per_atom": 9.8, "centre_eV": -5.35, "lower_mark_eV": -6.2, "upper_mark_eV": -4.3}, "In 5s": {"electrons_per_atom": 1.3, "centre_eV": -5.17, "lower_mark_eV": -8.7, "upper_mark_eV": -1.0}, "In 5p": {"electrons_per_atom": 2.1, "centre_eV": -3.46, "lower_mark_eV": -7.6, "upper_mark_eV": -0.7}}, "states_at_the_fermi_level_per_eV_per_atom": 0.38, "mean_states_per_eV_per_atom_in_ranges_from_the_fermi_level": {"−1.5 to 0 eV": 0.36, "−0.3 to 0 eV": 0.36, "0 to 0.3 eV": 0.36, "0 to 1.5 eV": 0.4}, "shares_at_the_fermi_level_percent": {"In 5p": 54, "In 5s": 28, "Sr 4d": 6, "Ag 4d": 3, "the rest": 9}, "states_at_the_fermi_level_per_eV_per_atom_of_its_element": {"Sr 4d": 0.31, "Ag 4d": 0.054, "In 5s": 0.15, "In 5p": 0.29}}, "structure": {"cell": {"a": 5.905, "b": 14.964, "c": 7.632, "beta": 110.65}, "sites": [["Sr", "2a", 0, 0, 0], ["Ag", "2d", 0, 0.5, 0.5], ["Ag", "4e", 0.25, 0.25, 0], ["In", "2c", 0, 0, 0.5], ["In", "8j", 0.0921, 0.3905, 0.2126], ["In", "8j", 0.1649, 0.1796, 0.3418]], "relaxed_in": "r²SCAN", "starting_structure": "a calculated one from the Alexandria database"}, "ground_state": {"method": "r²SCAN", "program": "our DFT code", "energy_above_hull_meV_per_atom": 55, "magnetic_order": "none"}, "notes_on_the_results": {"notes": ["Within 1.5 eV of the Fermi level the density of states, per eV and atom and averaged over about 0.1 eV, is highest (0.48) at the upper end of that range. Within 1.5 eV of the Fermi level it is lowest (0.34) at −0.55 eV."]}, "run_times": {"this_property": ["Our DFT code, r²SCAN single point with density of states, 2 runs (13 atoms, 245 k-points, 1,521-point k-mesh for the density of states): 83 s to 2.2 min each on 16 vCPUs.", "Of these, the runs added for the analysis of the shells (methods run: r²SCAN) used 22 vCPU-minutes.", "Of these, the runs added for the analysis of the Fermi level (methods run: r²SCAN) used 35 vCPU-minutes.", "A calculation may also rest on runs that weren't added for it."]}}